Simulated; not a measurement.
{"material": "amorphous SiO₂/largely crystalline HfO₂ with an oxide layer of 50% Ca and 50% Y", "family": "dipole layers between amorphous silica and largely crystalline hafnia", "design": {"dopant": "Ca", "codopant": "Y", "share": 50}, "added_cations_1e14_per_cm2": {"Ca": 3.63, "Y": 3.63}, "method": "Learned potentials made this structure. NEP89 quenched the two films, and PET-MAD relaxed them, and then, with every mass set to 25 u, melted the middle of the stack at 5000 K, held it at 3200 K for 4.5 ps, cooled it to 1400 K in 9 ps and then to 100 K, and relaxed it. r²SCAN at 500 eV (PAW, Γ point, dipole correction) then relaxed it for up to 12 steps, towards 0.12 eV/Å. Atoms tagged 0 stayed where the potentials put them, and those tagged 2 moved as one body. The undoped stacks' and crystalline oxides' values were calculated beforehand in the DFT code, with the same PAW files. A threshold shift is the vacuum step of a blank, which is the same stack with a layer of HfO₂, less this stack's.", "check_against_measurements": "This method missed its check: for six elements, differences between mean shifts were 0.32 V off, where 0.25 was allowed and predicting no change gives 0.44. That supports a large change's direction, and not its size. The other quantities are unchecked. No measured shift was compared for Ca. Measured with Y alone, in other stacks: −0.14 V for 0.1 nm of its oxide, and −0.22 V for 0.7 nm (Zheng et al., IEEE Transactions on Electron Devices, 2022).", "limits": "There is no silicon channel, gate metal or fixed charge, and the layer was put at the interface by hand. The potentials have no explicit long-range electrostatics. PET-MAD's energies favour large dipoles more than r²SCAN's do, so it probably exaggerates differences between layers. The slab's free faces can set its gap. The melt's height is fixed by an assumed volume for each oxide, which the added thickness mostly repeats.", "note": "This is one small glass. Its step scatters from glass to glass by 0.6 to 1.2 V, depending on the layer, so only the mean of many is a prediction. A state's shares are as the DFT code divides it among the atoms, and another division would give other shares.", "zero_of_the_shifts": "The blank only adds HfO₂ to HfO₂, which should shift nothing, yet its vacuum step lies 0.26 ± 0.05 V from that of the stack with no layer, for an unknown cause. So the zero of these shifts is unsure by about that much, and those from the blank were mostly more negative than the measured ones.", "threshold_shift_of_all_cells_V": {"mean": -0.735, "standard_error": 0.08, "cells": 128, "mean_from_the_stack_with_no_layer": -0.47}, "r2SCAN": {"vacuum_step_hafnia_less_silica_eV": -0.484, "slab_gap_eV": 4.37, "highest_filled_state_shares": {"O": 0.94, "Si": 0.0, "Hf": 0.03, "Y": 0.01, "Ca": 0.02}, "lowest_empty_state_shares": {"O": 0.63, "Si": 0.15, "Hf": 0.08, "Y": 0.08, "Ca": 0.06}, "threshold_shift_V": -1.101, "largest_force_left_eV_per_angstrom": 2.595, "dopants": {"Ca": {"effective_coordination_number": 5.52, "oxygen_bond_angstrom": 2.376, "share_of_its_oxygens_on_Si": 0.33, "share_of_its_oxygens_on_Hf": 0.67}, "Y": {"effective_coordination_number": 5.06, "oxygen_bond_angstrom": 2.23, "share_of_its_oxygens_on_Si": 0.53, "share_of_its_oxygens_on_Hf": 0.42}}, "Si_O_Si_bridges": 43, "oxygens_on_one_Si": 10, "O_O_bonds": 0}, "structure_from_the_learned_potentials": {"cell_angstrom": [10.5, 10.5, 29.0], "elements": "O O Si O O O O Si O O O Si O O O Si O Si Si O O O O O O O Si O Si Si O O O Si O O Si O Si O Si O O O O Si O O Si O Si O O O O Si O O Si O O Si Si O O Si Si O Si Si O O O Hf O Hf O Hf Hf Hf Hf Hf O O O O O Hf O O O O O O O Hf O Hf O Hf O Hf O O Hf O Hf O Hf O O O Hf O O O O Hf O O O O O Hf O Hf Hf O O O Hf O Hf O O O O Hf O Hf O O O O O Y O Ca Ca Y O O Y O Y Ca O O Ca O O O", "tags": "011101100111100111110100110110010101000001100110000011000111101100001101111222121222221211121211222122211122121111222122121211211211111122222121111111111111111111", "positions_angstrom": [[8.967, 6.445, 8.317], [9.781, 10.065, 13.442], [1.518, 1.699, 10.975], [4.988, 6.74, 9.918], [9.405, 0.626, 8.203], [8.556, 6.653, 12.461], [9.321, 5.002, 10.46], [9.169, 3.607, 6.448], [5.308, 5.463, 5.489], [0.277, 6.166, 15.295], [7.496, 9.213, 12.487], [7.459, 7.718, 11.914], [3.491, 7.671, 11.812], [7.286, 8.563, 8.081], [1.901, 3.538, 7.73], [0.426, 0.695, 13.604], [8.431, 0.394, 10.677], [2.006, 4.282, 9.136], [9.644, 10.494, 9.667], [2.825, 9.329, 9.805], [4.008, 9.13, 7.57], [3.577, 4.731, 9.298], [6.119, 5.39, 7.922], [0.86, 5.498, 8.99], [5.791, 0.313, 11.39], [7.605, 1.324, 13.112], [3.455, 10.267, 8.565], [6.989, 4.704, 11.468], [2.361, 8.548, 11.097], [6.698, 5.622, 6.37], [3.082, 10.198, 5.408], [0.595, 0.604, 10.158], [2.336, 0.606, 7.741], [7.387, 0.274, 11.944], [7.866, 4.524, 6.023], [0.798, 1.766, 12.416], [9.377, 0.523, 6.576], [7.292, 7.122, 6.014], [1.704, 3.716, 6.127], [3.676, 7.601, 5.274], [1.979, 0.696, 6.147], [1.743, 10.29, 13.941], [5.936, 7.298, 12.385], [3.804, 6.419, 7.454], [4.608, 0.813, 9.088], [5.692, 4.0, 12.174], [5.177, 2.794, 11.171], [8.884, 2.026, 6.124], [8.414, 7.812, 8.991], [9.402, 3.874, 8.033], [4.685, 5.792, 8.645], [0.396, 0.261, 5.999], [1.605, 3.18, 10.278], [6.064, 3.736, 13.718], [2.661, 4.949, 5.564], [9.754, 5.168, 8.938], [0.123, 4.007, 5.766], [9.2, 4.151, 12.939], [9.238, 6.422, 15.871], [4.485, 5.148, 12.064], [7.564, 7.557, 10.331], [7.172, 8.71, 6.447], [8.541, 5.077, 11.865], [3.088, 1.171, 11.146], [8.358, 9.813, 6.078], [4.127, 9.036, 5.953], [3.829, 6.07, 5.871], [2.122, 2.226, 5.571], [4.733, 6.632, 11.512], [4.69, 1.311, 10.71], [5.762, 9.239, 5.781], [9.619, 8.862, 9.394], [8.096, 5.249, 15.656], [7.466, 3.065, 18.23], [9.262, 1.807, 17.978], [3.876, 9.374, 22.191], [0.374, 5.493, 23.671], [2.123, 1.538, 23.294], [3.882, 8.32, 18.524], [7.371, 4.13, 22.201], [5.708, 5.8, 19.538], [2.124, 6.79, 23.299], [9.114, 5.541, 21.719], [7.376, 7.938, 23.726], [9.111, 0.29, 21.708], [0.373, 7.936, 23.722], [5.349, 9.895, 18.02], [0.373, 4.127, 22.196], [7.332, 9.721, 20.032], [2.253, 9.722, 18.057], [3.874, 9.642, 20.108], [5.626, 8.26, 21.91], [6.838, 9.711, 15.852], [2.122, 5.54, 21.716], [3.841, 6.932, 19.966], [0.418, 8.42, 18.122], [7.371, 2.685, 23.724], [7.373, 9.376, 22.191], [9.12, 3.014, 21.907], [9.101, 5.761, 19.532], [9.122, 8.26, 21.907], [0.372, 9.375, 22.192], [7.368, 0.243, 23.665], [5.866, 4.467, 17.969], [5.73, 0.701, 16.391], [0.413, 9.605, 19.957], [9.119, 1.54, 23.293], [5.622, 3.014, 21.91], [2.124, 0.548, 19.628], [5.625, 5.542, 21.717], [0.399, 1.657, 19.921], [3.879, 3.796, 16.304], [0.333, 3.071, 18.513], [7.451, 6.854, 19.611], [3.875, 0.24, 23.664], [2.125, 3.011, 21.904], [0.374, 2.684, 23.716], [9.095, 0.414, 19.559], [5.62, 0.291, 21.706], [3.874, 7.935, 23.721], [7.382, 4.35, 20.038], [2.124, 8.261, 21.907], [0.333, 6.917, 19.628], [5.625, 6.789, 23.304], [4.138, 0.066, 15.485], [3.774, 3.218, 18.216], [5.621, 1.536, 23.294], [2.258, 7.16, 17.909], [2.026, 1.892, 17.839], [0.365, 0.243, 23.664], [5.585, 0.576, 19.666], [3.776, 1.688, 19.797], [2.09, 5.818, 19.603], [7.127, 2.323, 16.2], [4.456, 6.582, 15.213], [0.381, 4.384, 20.096], [7.37, 5.494, 23.681], [9.122, 6.791, 23.303], [3.87, 2.683, 23.723], [3.874, 4.127, 22.198], [2.12, 0.288, 21.711], [0.986, 8.387, 11.754], [3.873, 5.493, 23.673], [3.883, 4.425, 19.891], [5.457, 1.939, 18.039], [2.029, 0.314, 16.055], [7.372, 1.672, 19.671], [7.291, 8.408, 17.987], [2.45, 5.672, 16.069], [8.347, 2.924, 14.395], [9.17, 4.284, 18.131], [10.448, 1.534, 14.949], [5.695, 4.91, 15.687], [8.825, 7.819, 15.108], [0.239, 8.186, 14.006], [5.318, 8.503, 14.555], [9.382, 6.896, 17.507], [9.232, 9.613, 18.004], [9.006, 10.156, 15.715], [5.394, 7.144, 17.96], [0.637, 9.058, 16.119], [1.936, 4.456, 18.072]]}, "structure_after_r2SCAN": {"cell_angstrom": [10.5, 10.5, 29.0], "elements": "O O Si O O O O Si O O O Si O O O Si O Si Si O O O O O O O Si O Si Si O O O Si O O Si O Si O Si O O O O Si O O Si O Si O O O O Si O O Si O O Si Si O O Si Si O Si Si O O O Hf O Hf O Hf Hf Hf Hf Hf O O O O O Hf O O O O O O O Hf O Hf O Hf O Hf O O Hf O Hf O Hf O O O Hf O O O O Hf O O O O O Hf O Hf Hf O O O Hf O Hf O O O O Hf O Hf O O O O O Y O Ca Ca Y O O Y O Y Ca O O Ca O O O", "tags": "011101100111100111110100110110010101000001100110000011000111101100001101111222121222221211121211222122211122121111222122121211211211111122222121111111111111111111", "positions_angstrom": [[8.967, 6.445, 8.317], [10.024, 9.799, 13.207], [1.552, 1.711, 10.886], [4.948, 6.819, 9.862], [9.405, 0.626, 8.203], [8.653, 6.567, 12.366], [9.332, 4.886, 10.426], [9.169, 3.607, 6.448], [5.308, 5.463, 5.489], [0.171, 5.661, 14.787], [7.525, 9.136, 12.345], [7.516, 7.615, 11.864], [3.664, 7.88, 11.906], [7.286, 8.563, 8.081], [1.901, 3.538, 7.73], [0.872, 0.207, 13.258], [8.412, 0.407, 10.616], [2.004, 4.306, 9.127], [9.648, 10.486, 9.651], [2.854, 9.434, 9.943], [4.008, 9.13, 7.57], [3.586, 4.724, 9.28], [6.119, 5.39, 7.922], [0.86, 5.498, 8.99], [5.768, 0.288, 11.341], [7.557, 1.198, 13.048], [3.455, 10.267, 8.565], [6.964, 4.706, 11.415], [2.37, 8.787, 11.389], [6.698, 5.622, 6.37], [3.082, 10.198, 5.408], [0.595, 0.611, 10.107], [2.336, 0.606, 7.741], [7.358, 0.199, 11.849], [7.866, 4.524, 6.023], [0.95, 1.599, 12.375], [9.377, 0.523, 6.576], [7.292, 7.122, 6.014], [1.704, 3.716, 6.127], [3.676, 7.601, 5.274], [1.979, 0.696, 6.147], [2.208, 9.596, 12.927], [6.026, 7.119, 12.349], [3.804, 6.419, 7.454], [4.608, 0.813, 9.088], [5.566, 4.07, 11.98], [5.207, 2.817, 11.004], [8.884, 2.026, 6.124], [8.414, 7.812, 8.991], [9.402, 3.874, 8.033], [4.685, 5.792, 8.645], [0.396, 0.261, 5.999], [1.563, 3.21, 10.257], [5.803, 3.744, 13.542], [2.661, 4.949, 5.564], [9.754, 5.168, 8.938], [0.123, 4.007, 5.766], [9.121, 3.99, 12.848], [9.26, 6.082, 15.528], [4.376, 5.206, 11.878], [7.558, 7.454, 10.287], [7.172, 8.71, 6.447], [8.545, 4.985, 11.798], [3.122, 1.279, 11.076], [8.358, 9.813, 6.078], [4.127, 9.036, 5.953], [3.829, 6.07, 5.871], [2.122, 2.226, 5.571], [4.708, 6.73, 11.447], [4.701, 1.312, 10.655], [5.762, 9.239, 5.781], [9.6, 8.863, 9.399], [7.935, 5.09, 15.38], [7.699, 2.54, 17.847], [9.483, 1.268, 17.581], [4.115, 8.793, 21.727], [0.614, 4.912, 23.207], [2.362, 0.957, 22.83], [4.109, 7.752, 18.02], [7.61, 3.549, 21.737], [5.985, 5.258, 19.132], [2.363, 6.209, 22.835], [9.353, 4.959, 21.255], [7.615, 7.357, 23.262], [9.351, -0.291, 21.244], [0.613, 7.355, 23.258], [5.518, 9.382, 17.512], [0.613, 3.546, 21.732], [7.576, 9.164, 19.535], [2.514, 9.153, 17.617], [4.128, 9.047, 19.625], [5.866, 7.679, 21.446], [7.041, 9.274, 15.389], [2.362, 4.958, 21.252], [4.118, 6.367, 19.45], [0.662, 7.881, 17.681], [7.61, 2.104, 23.259], [7.612, 8.795, 21.727], [9.359, 2.433, 21.443], [9.355, 5.215, 19.084], [9.362, 7.679, 21.443], [0.612, 8.794, 21.728], [7.607, -0.338, 23.201], [6.128, 3.965, 17.561], [6.001, 0.239, 15.956], [0.646, 9.046, 19.493], [9.358, 0.958, 22.829], [5.861, 2.432, 21.446], [2.396, 0.006, 19.181], [5.864, 4.961, 21.253], [0.677, 1.104, 19.462], [4.033, 3.703, 15.988], [0.576, 2.5, 18.052], [7.694, 6.323, 19.149], [4.114, -0.341, 23.2], [2.364, 2.43, 21.44], [0.613, 2.102, 23.252], [9.334, -0.141, 19.115], [5.86, -0.29, 21.242], [4.113, 7.354, 23.257], [7.636, 3.807, 19.599], [2.363, 7.679, 21.443], [0.564, 6.378, 19.211], [5.864, 6.208, 22.84], [4.48, -0.123, 14.826], [3.984, 2.742, 17.735], [5.861, 0.955, 22.83], [2.45, 6.604, 17.518], [2.344, 1.33, 17.373], [0.605, -0.338, 23.2], [5.791, 0.036, 19.21], [4.027, 1.128, 19.402], [2.306, 5.261, 19.158], [7.51, 1.676, 15.859], [4.216, 6.751, 15.225], [0.591, 3.82, 19.638], [7.61, 4.912, 23.217], [9.362, 6.21, 22.839], [4.11, 2.102, 23.259], [4.113, 3.546, 21.734], [2.36, -0.293, 21.247], [1.055, 7.914, 11.51], [4.113, 4.912, 23.209], [4.085, 3.86, 19.423], [5.655, 1.472, 17.596], [2.483, -0.392, 15.606], [7.58, 1.116, 19.234], [7.584, 7.929, 17.49], [2.324, 5.245, 15.632], [7.769, 3.055, 14.129], [9.402, 3.754, 17.655], [11.45, 0.729, 14.823], [5.586, 5.159, 15.66], [8.914, 7.559, 14.924], [0.221, 7.657, 13.59], [5.302, 8.376, 14.068], [9.603, 6.403, 17.148], [9.528, 9.123, 17.506], [9.251, 10.003, 15.358], [5.701, 6.582, 17.458], [1.05, 8.399, 15.596], [2.074, 3.925, 17.625]]}, "run_times": ["melt and quench of 2 cells with the learned potential PET-MAD, 64 runs (162 atoms): 2,284 to 5,014 s each on 4 vCPUs (AMD EPYC, Intel Xeon).", "r²SCAN relaxation, 128 runs (162 atoms): 101 to 951 s each on 16 vCPUs (AMD EPYC, Intel Xeon).", "HSE06 single point, 4 runs (162 atoms): 421 to 576 s each on 16 vCPUs (AMD EPYC)."]}